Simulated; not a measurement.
{"formula": "Y2Hf2Sn2N", "space_group": "I4/mmm", "property": "relaxed structure and formation energy", "method": {"name": "r²SCAN", "program": "dft", "known_error": "On alloys and other crystals with few anions or none in our tests, it missed measured formation enthalpies by 0.05 eV per atom and volumes by 1.5% on average. Its competing phases and elements may have used any of our builds. Put on one zero, their energies agreed within 0.13 meV per atom in nine of ten, but about one magnetic run in fifty ended in another state."}, "notes": ["A learned potential took the relaxation's first steps, and DFT finished it. No distortion of lower symmetry was looked for, except any that an order of spins or orbitals brings, so the crystal may be unstable against one.", "The values with spin–orbit coupling rest on a further run, with no atom moved. All the others leave it out.", "The hull is built from a list of measured and predicted phases of these elements, in the same method. Most of those were relaxed by a learned potential and then loosely by DFT, which in a few left the potential's cell as it was.", "In our tests the cohesive energies of 22 transition metals missed by 0.4 eV per atom on average, and a compound carries its elements' errors in proportion.", "The states at the Fermi level are averaged over about 0.1 eV.", "Our list of phases has no other structure of this formula, so none was compared."], "structure": {"cell": {"a": 4.389, "c": 16.045}, "sites": [["Y", "4e", 0, 0, 0.1649], ["Hf", "4c", 0, 0.5, 0], ["Sn", "4e", 0, 0, 0.3644], ["N", "2a", 0, 0, 0]], "relaxed_in": "r²SCAN", "before_relaxation": {"source": "a calculated one from the Alexandria database", "space_group": "I4/mmm", "cell": {"a": 4.404, "c": 16.083}, "sites": [["Y", "4e", 0, 0, 0.1645], ["Hf", "4c", 0, 0.5, 0], ["Sn", "4e", 0, 0, 0.364], ["N", "2a", 0, 0, 0]]}}, "values": {"formation_energy_eV_per_atom": -1.057, "energy_above_hull_meV_per_atom": 38, "cohesive_energy_eV_per_atom": 5.67, "band_gap_eV": 0.0, "states_at_fermi_level_per_eV_per_atom": 0.69, "unenhanced_sommerfeld_coefficient_mJ_per_K2_per_mol_of_atoms": 1.62, "density_g_per_cm3": 8.45, "volume_Å3_per_atom": 22.07, "magnetic_order": "none", "formation_energy_with_spin_orbit_eV_per_atom": -1.059, "band_gap_with_spin_orbit_eV": 0.0, "states_at_fermi_level_with_spin_orbit_per_eV_per_atom": 0.7, "dimensions_of_bonding": 3, "is_polar": false, "nearest_neighbours_Å": {"Hf–N": 2.19, "Y–N": 2.65, "Hf–Sn": 3.09}, "neighbours": {"Y": "1 N at 2.65 Å, 5 Sn (4 at 3.14 and 1 at 3.20 Å) and 4 Hf at 3.44 Å", "Hf": "2 N at 2.19 Å (180° apart), 4 Sn at 3.09 Å, 4 Hf at 3.10 Å and 4 Y at 3.44 Å", "Sn": "4 Hf at 3.09 Å and 5 Y (4 at 3.14 and 1 at 3.20 Å)", "N": "4 Hf at 2.19 Å and 2 Y at 2.65 Å [NHf₄Y₂ octahedron]"}, "lowest_mixture_of_other_formulas": [{"formula": "Y5Sn4", "space_group": "Pnma", "share_of_atoms": 0.429, "formation_energy_eV_per_atom": -0.891, "structure_is_from": "the Materials Project"}, {"formula": "Hf3N2", "space_group": "R-3m", "share_of_atoms": 0.357, "formation_energy_eV_per_atom": -1.608, "structure_is_from": "the Materials Project"}, {"formula": "Y2Hf3Sn4", "space_group": "P4_12_12", "share_of_atoms": 0.214, "formation_energy_eV_per_atom": -0.645, "structure_is_by_analogy": true}], "energy_above_that_mixture_meV_per_atom": 38}, "notes_on_the_results": {"notes": ["The formation energy is relative to hcp Y (ferromagnetic in r²SCAN, unlike the real metal; the moments lower that metal by about 40 meV per Y atom), hcp Hf, grey Sn and N₂ molecules.", "No lower state came from starting with parallel or opposed spins. The first, coarse run had moments, which died in the relaxation."]}, "run_times": {"relaxation_and_ground_state": ["The learned potential PET-MAD, first guess at the structure, which DFT may not use (7 atoms): 12 s on 4 vCPUs (Intel Xeon).", "r²SCAN single point, 10 runs: from 7 s (7 atoms, 243 k-points, light settings) to 35 s (14 atoms, 128 k-points, spin-polarised, light settings) on 4 vCPUs (AMD EPYC), summing to 2.7 min.", "r²SCAN single point, 2 runs (14 atoms, 128 k-points, spin-polarised, light settings): 14 to 17 s each on 16 vCPUs (AMD EPYC).", "r²SCAN relaxation, 2 runs (7 atoms, 243 k-points, spin-polarised, 6 steps): 15 to 16 s each on 16 vCPUs (AMD EPYC).", "r²SCAN single point with band energies (7 atoms, 400 k-points, bands at 157 k-points): 23 s on 4 vCPUs (AMD EPYC).", "r²SCAN single point with density of states (7 atoms, 147 k-points, 1,176-point k-mesh for the density of states): 18 s on 4 vCPUs (AMD EPYC).", "r²SCAN+SOC single point with density of states (7 atoms, 147 k-points, 1,176-point k-mesh for the density of states): 16 s on 16 vCPUs (AMD EPYC).", "Together these used 35 vCPU-minutes."]}}